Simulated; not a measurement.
{"formula": "NaPu3Cl8", "space_group": "R-3m", "property": "band gap", "method": {"name": "HSE06, without phonons or spin–orbit coupling", "program": "dft"}, "notes": ["HSE06 exaggerates a metal's splitting of the spins, and can make a half-metal of one that really has no such gap, or no moments.", "The calculation keeps the crystal's symmetry, so it could miss a gap that needs orbitals or charges to order, or atoms to pair.", "The remaining notes are on the crystal's structure and ground state.", "A partly filled 5f shell has several states in r²SCAN, and a calculation can end in one that is up to 0.1 eV per atom above the lowest, with another gap and another ranking of the magnetic orders. In our tests, r²SCAN's volumes for metals with moments on plutonium ran from 6% too small to 10% too large. In our tests, r²SCAN put plutonium's dihalides, Pu₂Cl₅ and Pu₂Br₅ 50 to 150 meV per atom below mixtures of the metal and the trihalide. That is doubtful, since a study of the phase diagram of Pu and PuCl₃ found no lower chloride (Los Alamos report LADC-5728).", "The ground state's moments on plutonium are the spins alone, without the orbital moments that spin–orbit coupling brings. The real moments on plutonium, and their order, may be quite different, and in many such metals they vanish.", "Without a U, r²SCAN+rVV10 can turn an insulating oxide or halide with moments into a metal.", "r²SCAN+rVV10 can give a metal moments that are too large, or that the real one lacks, and can choose the wrong order."], "caution": "Some of these results are doubtful; see the notes after them.", "structure": {"cell": {"a": 9.57, "c": 11.778}, "sites": [["Na", "3a", 0, 0, 0], ["Pu", "9e", 0.5, 0, 0], ["Cl", "6c", 0, 0, 0.2515], ["Cl", "18h", 0.1664, 0.8336, 0.5827]], "relaxed_in": "r²SCAN+rVV10", "starting_structure": "a calculated one from the Alexandria database"}, "values": {"band_gap_eV": 0.0, "gap_of_one_spin_eV": 6.26}, "ground_state": {"method": "r²SCAN+rVV10", "program": "dft", "energy_above_hull_meV_per_atom": 20, "band_gap_eV": 0.0, "band_gap_with_spin_orbit_eV": 0.0, "magnetic_order": "ferromagnetic"}, "notes_on_the_results": {"notes": ["The bands touch, cross or nearly do, so any gap is under 0.05 eV.", "The band edges aren't followed once the gap has closed, so how far the bands overlap or have crossed is unknown.", "It is a half-metal in HSE06: the minority spin has a gap of 6.26 eV, with the Fermi level about 4.4 eV above the gap's lower edge.", "HSE06's state is the lower of two that were found with the d or f orbitals filled differently, by 3 meV per atom.", "In r²SCAN+rVV10 it is a half-metal too.", "The remaining notes are on the crystal's structure and ground state.", "The crystal's relaxation moved far from the starting structure.", "The crystal's structure is within 0.1 Å of space group Pm-3m.", "The crystal's strongest bonds, judged by their lengths, formed layers before its relaxation, and now form a three-dimensional network.", "The ground state's Fermi level lies less than 0.1 eV below a gap of about 0.6 eV, with 1 hole between them for every 12 atoms. DFT can miss strong correlation in the 5f bands of plutonium, so the real states at the Fermi level may be quite different."], "on_the_method": {"known_error": "In our tests HSE06 and r²SCAN disagreed on which magnets are half-metals, as on Co₂MnSi and Co₂FeSi, and we have no test of one spin's gap against measurement."}}, "run_times": {"this_property": ["HSE06 single point with band energies (12 atoms, 54 k-points, bands at 6 k-points, spin-polarised): 7.2 min on 16 vCPUs (AMD EPYC).", "HSE06 single point with band energies (12 atoms, 54 k-points, bands at 6 k-points, spin-polarised): 29 min on 32 vCPUs (Intel Xeon).", "PBEsol+U single point, 3 runs (12 atoms, 3×3×3 k-mesh, spin-polarised): 10 to 16 s each on 4 vCPUs (AMD EPYC), summing to 41 s.", "PBEsol+U search for the lowest filling of the orbitals (12 atoms, 3×3×3 k-mesh, spin-polarised, light settings): 7.1 min on 4 vCPUs (AMD EPYC).", "Together these used 18 vCPU-hours."]}}